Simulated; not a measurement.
{"formula": "K2Tl3PuO6", "space_group": "C2/m", "property": "band gap", "method": {"name": "HSE06, without phonons or spin–orbit coupling", "program": "dft", "known_error": "We have no test on such magnets, and in our tests on four magnetic dioxides of actinides HSE06 missed the measured gap by 0.3 eV on average."}, "notes": ["Whether the gap is direct is judged in the zone of the magnetic cell, which is twice as large as the crystal's primitive cell and folds its bands.", "Spin–orbit coupling, which is left out, splits a partly filled f shell, and may change this gap markedly.", "The remaining notes are on the crystal's structure and ground state.", "A partly filled 5f shell has several states in r²SCAN, and a calculation can end in one that is up to 0.1 eV per atom above the lowest, with another gap and another ranking of the magnetic orders.", "r²SCAN puts the filled 5f levels of plutonium too high and the empty ones too low, so the real gap may be much wider than r²SCAN's, as it was by 1.5 to 2 eV in our tests of three dioxides.", "r²SCAN can choose the wrong magnetic order, or give one to a crystal that really has none."], "caution": "The crystal's structure or ground state is in some doubt; see the notes after the results.", "values": {"band_gap_eV": 2.13, "gap_type": "direct", "least_direct_gap_eV": 2.13, "band_gap_with_spin_orbit_eV": null}, "structure": {"cell": {"a": 6.555, "b": 11.425, "c": 6.377, "beta": 107.67}, "sites": [["K", "4g", 0, 0.1683, 0], ["Tl", "2c", 0, 0, 0.5], ["Tl", "4h", 0, 0.3429, 0.5], ["Pu", "2b", 0, 0.5, 0], ["O", "4i", 0.3203, 0, 0.2356], ["O", "8j", 0.1869, 0.3796, 0.1723]], "relaxed_in": "r²SCAN", "starting_structure": "a calculated one from the Alexandria database"}, "ground_state": {"method": "r²SCAN", "program": "dft", "energy_above_hull_meV_per_atom": 17, "band_gap_eV": 1.39, "band_gap_with_spin_orbit_eV": 1.2, "magnetic_order": "antiferromagnetic"}, "notes_on_the_results": {"notes": ["HSE06 with spin–orbit coupling isn't set up here for magnets. The change that the coupling makes in r²SCAN would leave a gap of 1.94 eV, but what it does to this partly filled shell there needn't hold in HSE06.", "The remaining notes are on the crystal's structure and ground state.", "The ground state's moments on plutonium are the spins alone, without the orbital moments that spin–orbit coupling brings. The real moments on plutonium, and their order, may be quite different, or they may vanish."]}, "run_times": {"this_property": ["HSE06 single point with band energies (24 atoms, 24 k-points, bands at 3 k-points, spin-polarised): 25 min on 16 vCPUs (Intel Xeon).", "HSE06 single point with band energies (24 atoms, 24 k-points, bands at 3 k-points, spin-polarised): 6.7 min on 32 vCPUs (Intel Xeon).", "PBEsol+U single point, 2 runs (24 atoms, 9 k-points, spin-polarised): 18 to 20 s each on 4 vCPUs (Intel Xeon).", "PBEsol+U search for the lowest filling of the orbitals (24 atoms, 9 k-points, spin-polarised, light settings): 24 s on 4 vCPUs (Intel Xeon).", "Together these used 10 vCPU-hours."]}}